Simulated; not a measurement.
{"formula": "NbV2Si", "space_group": "Cmcm", "property": "orbital make-up of the electronic states", "method": {"name": "r²SCAN, with Löwdin's projections of the states", "program": "our DFT code", "known_error": "In our tests on 61 crystals, our DFT code and VASP agreed within 0.05 eV on a centre and 1 point on a share nine times in ten, but another choice of orbitals often changes a share by 10 to 60% of itself, and typically moves a centre by 0.1 eV, or by 0.3 for an early metal's d and 0.7 for a metal's p."}, "notes": ["Our DFT code projects the states on free atoms' orbitals, made orthogonal by Löwdin's method, and our own script averages over energy, so counts and shares are approximate.", "A shell's centre is the mean energy of the middle 80% of its filled states, over all its element's atoms, and its marks are the means around their 10% and 90% points. Its count includes its share of the bonds, so a formally empty shell has one too.", "Energies are from the Fermi level, and states are counted down to −17 eV. A shell may have gaps between its marks, so its centre is a mean and needn't be a level. Weight in a distant band can pull a mark far out, and the centre too.", "Densities of states are of both spins, and are converged to about 5%, except beside narrow peaks and in dips. Those at the Fermi level are averaged over about 0.1 eV, so beside a steep edge they take in its tail.", "The rest of the states lies in shells that aren't named, such as most elements' outer s, or in no orbital, as between the atoms. Most metals' empty p shells aren't projected on, so their neighbours' counts and shares take in part of that weight."], "values": {"filled_shells": {"Nb 4d": {"electrons_per_atom": 4.4, "centre_eV": -2.03, "lower_mark_eV": -4.7, "upper_mark_eV": -0.7}, "V 3d": {"electrons_per_atom": 3.9, "centre_eV": -1.54, "lower_mark_eV": -3.8, "upper_mark_eV": -0.4}, "Si 3p": {"electrons_per_atom": 3.0, "centre_eV": -3.45, "lower_mark_eV": -5.1, "upper_mark_eV": -1.3}}, "states_at_the_fermi_level_per_eV_per_atom": 0.57, "mean_states_per_eV_per_atom_in_ranges_from_the_fermi_level": {"−1.5 to 0 eV": 1.19, "−0.3 to 0 eV": 0.68, "0 to 0.3 eV": 0.5, "0 to 1.5 eV": 0.74}, "shares_at_the_fermi_level_percent": {"V 3d": 73, "Nb 4d": 19, "Si 3p": 2, "the rest": 6}, "states_at_the_fermi_level_per_eV_per_atom_of_its_element": {"Nb 4d": 0.43, "V 3d": 0.83, "Si 3p": 0.047}}, "structure": {"cell": {"a": 3.306, "b": 9.382, "c": 7.526}, "sites": [["Nb", "4c", 0, 0.0394, 0.25], ["V", "8f", 0, 0.3543, 0.0504], ["Si", "4c", 0, 0.7548, 0.25]], "relaxed_in": "r²SCAN", "starting_structure": "a calculated one from the Alexandria database"}, "ground_state": {"method": "r²SCAN", "program": "our DFT code", "energy_above_hull_meV_per_atom": 97, "magnetic_order": "none"}, "notes_on_the_results": {"notes": ["Within 1.5 eV of the Fermi level the density of states, per eV and atom and averaged over about 0.1 eV, is highest (1.81) at −1.45 eV. It stays above half of that from −1.98 to −0.63 eV, which reaches beyond those 1.5 eV. Within 1.5 eV of the Fermi level it is lowest (0.43) at +0.35 eV."]}, "run_times": {"this_property": ["Our DFT code, r²SCAN single point with density of states (8 atoms, 605 k-points, 3,969-point k-mesh for the density of states): 23 s on 16 vCPUs (AMD EPYC)."]}}